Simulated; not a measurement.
{"formula": "Rb2CuCl4", "space_group": "Cmce", "property": "relaxed structure and ground state", "method": {"name": "BLYP", "program": "dft", "in_general": "The crystal is relaxed with density functional theory in a plane-wave PAW code, using BLYP, a GGA functional, with spin. DFT starts from a learned potential's guess (PET-MAD or PET-OMat) where that lies near the starting structure, and from the starting structure too where the guess goes far. A few collinear magnetic orders are tried wherever a moment survives, and the relaxation keeps the starting symmetry unless such an order lowers it. All this is at 0 K, for perfectly ordered crystals, without zero-point energy, spin–orbit coupling, a Hubbard U or long-range dispersion forces."}, "structure": {"cell": {"a": 15.95, "b": 7.577, "c": 7.577}, "sites": [["Rb", "8d", 0.363, 0, 0], ["Cu", "4a", 0, 0, 0], ["Cl", "8d", 0.1515, 0, 0], ["Cl", "8f", 0, 0.215, 0.215]], "relaxed_in": "BLYP", "starting_structure": "a measured one from the Crystallography Open Database", "before_relaxation": {"space_group": "Cmce", "cell": {"a": 15.534, "b": 7.197, "c": 7.187}, "sites": [["Rb", "8d", 0.3584, 0, 0], ["Cu", "4a", 0, 0, 0], ["Cl", "8d", 0.1496, 0, 0], ["Cl", "8f", 0, 0.234, 0.232]]}}, "values": {"volume_Å3_per_atom": 32.7, "density_g_per_cm3": 2.73, "formation_energy_eV_per_atom": -1.432, "band_gap_eV": 0.48, "least_direct_gap_eV": 1.18, "magnetic_order": "ferromagnetic", "net_spin_moment_μB_per_formula_unit": 1.0, "largest_atomic_spin_moment_μB": 0.51}, "measured": ["Measured at an unlisted temperature: a = 15.534 Å, b = 7.197 Å and c = 7.187 Å (Witteveen et al., Materials Research Bulletin 9, 345, 1974; COD 1528214). The relaxed volume is 14.0% larger. In the measured cell, the relaxed fractional coordinates put every atom within 0.19 Å of its measured place."], "notes_on_the_results": {"notes": ["Relaxed Rb₂CuCl₄: space group Cmce, 14 atoms in the primitive cell, 32.70 Å³ per atom, 2.73 g/cm³", "Neighbours: Rb has 9 Cl (1 at 3.37, 4 at 3.48 and 4 at 3.80 Å). Cu has 6 Cl (2 at 2.30, 2 at 2.42 and 2 at 3.05 Å) [CuCl₆ octahedron, uneven bonds]. Cl1 has 1 Cu at 2.42 Å and 5 Rb (1 at 3.37 and 4 at 3.80 Å). Cl2 has 2 Cu at 2.30 and 3.05 Å (180° apart) and 4 Rb at 3.48 Å.", "Formation energy: −1.432 eV per atom, from bcc Rb (space group Im-3m), fcc Cu (space group Fm-3m) and Cl₂ molecules.", "Magnetism: undecided, since the lowest states are too close to rank with confidence. One has opposed spins and no net moment, and the results here are for another, which is ferromagnetic, with a net moment of 1.00 μB per formula unit (μ₀M = 0.051 T). The moments within atomic spheres, whose radii are about 0.4 of each atom's shortest bond and so grow with it, are Cu 0.51, Cl1 0.10, Cl2 0.09 μB.", "No state is clearly lower than this one, of those found from eight collinear starts. On the structure relaxed from parallel spins, rougher runs with fewer k-points give the states these energies in meV per Cu, by the share of Cu–Cu pairs that are opposed: none at 5.36 Å and all at 8.83 Å, −0.2; parallel, 0; half at 5.36 Å and none at 8.83 Å, +3.0; half at 5.36 Å and all at 8.83 Å, +3.0; all at 5.36 Å and all at 8.83 Å, +9.3. With the full k-points, and relaxed only where that promised a gain, the best other state lies 0.2 meV per Cu lower. That is within these runs' error, and here parallel spins are shown. In the rougher runs, an opposed order at +3.0 meV per Cu has a gap in BLYP that is 0.12 eV wider than parallel spins'. The list leaves out further states, from +4.8 up.", "Band gap (BLYP): 0.48 eV, from the top of the valence bands at the zone-boundary point k = (1, 0, 0) in the majority spin to the bottom of the conduction bands at a point near k = (0, 0.6, 0) in the other. The least direct gap within one spin is 1.18 eV, at a point near k = (0, 0.6, 0). Here k is in the reciprocal axes of the conventional cell."]}, "run_times": {"this_calculation": ["BLYP single point, 11 runs: from 5 s (14 atoms, 36 k-points, light settings) to 27 s (28 atoms, 18 k-points, spin-polarised, light settings) on 4 vCPUs, summing to 2.7 min.", "BLYP single point, 3 runs (spin-polarised): from 10 s (14 atoms, 192 k-points) to 16 s (28 atoms, 18 k-points, light settings) on 16 vCPUs, summing to 40 s.", "BLYP relaxation, 2 runs (14 atoms, spin-polarised): 7 s (48 k-points, 2 steps) and 15 s (120 k-points, 8 steps) on 16 vCPUs (AMD EPYC).", "BLYP single point with band energies, 2 runs (14 atoms, 96 k-points, spin-polarised): 8 s (bands at 20 k-points) and 21 s (bands at 77 k-points) on 16 vCPUs.", "Together these used 35 vCPU-minutes."]}}